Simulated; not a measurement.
{"formula": "CsMnP4O12", "space_group": "P2_1", "property": "a calculation that gave no result", "of": {"calculation": "magnetocrystalline anisotropy", "settings": {"functional": "r2SCAN", "self-consistent": false}}, "method": {"name": "magnetocrystalline anisotropy, for the crystal as relaxed in r²SCAN+U (U = 1.7 eV on Mn)", "program": "dft"}, "notes": ["The remaining notes are on the crystal's structure and ground state.", "In our tests on oxides, the gap in r²SCAN with a U missed measured ones by 0.5 eV on average, and was about as often too wide as too narrow.", "r²SCAN+U can choose the wrong magnetic order, or give one to a crystal that really has none."], "caution": "The crystal's structure or ground state is in some doubt; see the notes after the results.", "structure": {"cell": {"a": 5.242, "b": 13.626, "c": 7.447, "beta": 102.32}, "sites": [["Cs", "2a", 0.1137, -0.0011, 0.3323], ["Mn", "2a", 0.0021, 0.2653, 0.0141], ["P", "2a", 0.2896, 0.6796, 0.3617], ["P", "2a", 0.3654, 0.3213, 0.4037], ["P", "2a", 0.4964, 0.9052, 0.9277], ["P", "2a", 0.5004, 0.6254, 0.0532], ["O", "2a", 0.1268, 0.2807, 0.2739], ["O", "2a", 0.135, 0.7602, 0.2456], ["O", "2a", 0.1594, 0.5904, 0.404], ["O", "2a", 0.2387, 0.897, 0.9769], ["O", "2a", 0.2467, 0.1327, 0.0038], ["O", "2a", 0.2736, 0.6817, 0.9394], ["O", "2a", 0.284, 0.3433, 0.9666], ["O", "2a", 0.337, 0.3757, 0.5675], ["O", "2a", 0.3967, 0.5147, 0.0425], ["O", "2a", 0.4431, 0.7283, 0.5477], ["O", "2a", 0.4684, 0.153, 0.7362], ["O", "2a", 0.4702, 0.8871, 0.7134]], "relaxed_in": "r²SCAN+U (U = 1.7 eV on Mn)", "starting_structure": "a measured one from the Crystallography Open Database"}, "ground_state": {"method": "r²SCAN+U", "program": "dft", "energy_above_hull_meV_per_atom": 0, "magnetic_order": "ferromagnetic", "kind_of_order_is_decided_in_this_method": false}, "notes_on_the_results": {"notes": ["The anisotropy is not settled, since second variation comes out unstable, and self-consistent runs alone aren't made for an order of so low a symmetry. The finest k-mesh has 24 points, with a smearing of 0.05 eV. An unstable response may be the method's fault, or the calculated collinear order may be no minimum.", "The remaining notes are on the crystal's structure and ground state.", "The magnetic order is undecided, since the lowest states are too close to rank with confidence."]}, "run_times": {"this_calculation": ["r²SCAN single point with force-theorem magnetic anisotropy, stopped by an error, 3 runs (36 atoms, 24 k-points, spin-polarised): 2.5 to 2.8 min each on 16 vCPUs (AMD EPYC), summing to 7.8 min.", "r²SCAN single point (36 atoms, 24 k-points, spin-polarised): 44 s on 16 vCPUs (AMD EPYC).", "pymatgen, Ewald sums of magnetic dipoles: 3 s on 4 vCPUs (Intel Xeon).", "Together these used 2.3 vCPU-hours."]}}